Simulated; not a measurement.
{"formula": "Zr3Zn4Sn2", "space_group": "C2/m", "property": "Mössbauer parameters", "of": {"nucleus": "119Sn"}, "method": {"name": "r²SCAN", "program": "dft", "known_error": "In our tests its isomer shifts missed 27 measured ones by 0.12 mm/s on average, and its splittings were typically a quarter off, and too large for tin(II)."}, "notes": ["The parameters are for atoms at rest. Velocities are for the γ ray of 23.87 keV. The splitting has the sign of eQVzz, for the excited level's tabulated quadrupole moment Q of −132 mb (Stone, IAEA, INDC(NDS)-0833, 2021).", "The isomer shift is against CaSnO₃ or SnO₂, from the density at the nucleus by a straight line that is fitted to the measured shifts of 27 sites. How well it ranks similar crystals hasn't been tested.", "Spin–orbit coupling is left out, which can move the gradients at and beside Sn. In our tests it moved some heavy elements' by next to nothing, and Bi's in Bi₂Se₃ by over half."], "structure": {"cell": {"a": 10.232, "b": 4.42, "c": 8.283, "beta": 115.62}, "sites": [["Zr", "2a", 0, 0, 0], ["Zr", "4i", 0.3312, 0, 0.333], ["Zn", "4i", 0.0198, 0, 0.3667], ["Zn", "4i", 0.2533, 0, 0.9363], ["Sn", "4i", 0.3859, 0, 0.7218]], "relaxed_in": "r²SCAN", "starting_structure": "a calculated one from the Alexandria database"}, "values": {"sites": {"Sn": {"isomer_shift_mm_per_s": 1.6, "quadrupole_splitting_mm_per_s": -0.29, "Vzz_1e21_V_per_m2": 3.32, "asymmetry": 0.49, "Vzz_axis": "at 63° to its shortest bond (to Zn)"}}}, "ground_state": {"method": "r²SCAN", "program": "dft", "energy_above_hull_meV_per_atom": 25, "magnetic_order": "none"}, "notes_on_the_results": {"notes": ["By Löwdin's projections, Sn's valence shell holds 1.42 s and 3.53 p electrons, of which the p orbital along the axis of Vzz holds 1.17 electrons, and the two across it 1.18 each on average. These counts move charge from anions to cations, so they compare only between sites with like neighbours, and to about 0.03 electron. In our tests an imbalance of under 0.2 electron followed the gradient poorly. In a few test crystals an s electron was worth about +3.6 mm/s of shift, and a p electron −0.4."]}, "run_times": {"this_property": ["r²SCAN single point with electric field gradients, 2 runs (9 atoms): 21 s (1,344 k-points) and 35 s (2,304 k-points) on 16 vCPUs (AMD EPYC).", "r²SCAN single point (9 atoms, 576 k-points): 15 s on 16 vCPUs (AMD EPYC).", "Together these used 19 vCPU-minutes."]}}